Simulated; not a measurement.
{"material": "amorphous Si₇₁B₂₃Zr₆ oxide", "family": "silicate glasses and oxynitrides", "design": {"base": "Si", "second": "B", "second_percent": 23, "third": "Zr", "third_percent": 6, "fourth": null, "fourth_percent": 0, "nitrogen": 0}, "nominal_atomic_percent": {"B": 7.97, "O": 65.34, "Si": 24.61, "Zr": 2.08}, "method": "One cell of this glass, which learned potentials quenched from the melt and DFT then relaxed. One cell's values scatter about the glass's. Springs kept the hot anions from pairing. So fast a quench leaves more disorder than a real glass has, and the composition may really crystallise or unmix. VASP then calculated the cells in r²SCAN+rVV10 at one k-point, without spin. A cell counts as relaxed if no force is over 0.15 eV/Å. A learned potential proposes how the ions follow a strain or a field, and directions in which it slides are pinned. That can leave one cell's modulus a fifth too high. The moduli are Voigt's averages, an upper bound. Neighbours are counted within 1.32 times the cation's usual distance to its three nearest anions, and their means are over the cations. The mean bond length averages each kind of bond's median. The formation energy is from the elements' crystals and molecules, whose runs had their own cutoff and k-meshes, with no correction. The electrons' responses are plain r²SCAN's. The spectrum is of independent electrons on a finer mesh, with the empty bands raised by HSE06's shift. Tauc's line is fitted where α is 30,000 to 100,000 per cm, and no gap is given where it ends well below the cells' lowest transitions. The index is at 633 nm, from ε∞ in a finite field, with that spectrum's dispersion.", "check_against_measurements": {"summary": "Against measurements on dense films and bulk glasses of oxides and oxynitrides, this method's mean error, and its root-mean-square error in a change, were: density 1% low and 5% (45 cases); Young's modulus 18% low and 21% (29 cases); index 1% high and 3% (34 cases); dielectric constant κ 3% low and 37% (76 cases); Tauc gap 13% low and 23% (31 cases, and 1 with no value). Over amorphous materials of all sorts, they were 1% high and 2% for 50 bond lengths, and 1% high and 13% for 53 coordination numbers. No formation energy or thermal conductivity was compared.", "properties": {"density": {"bar": "met", "least_change_taken_as_resolved": "12%"}, "Young's modulus": {"bar": "missed, with an error in a change of 21% (23% among films), against a bar of 11% and 64% for predicting no change", "least_change_taken_as_resolved": "26%"}, "refractive index": {"bar": "missed, with an error in a change of 4.1% among films, against a bar of 3.5% and 19% for predicting no change", "least_change_taken_as_resolved": "7%"}, "dielectric constant κ": {"bar": "missed, with an error in a change of 37% (45% among films), against a bar of 15% and 90% for predicting no change", "least_change_taken_as_resolved": "57%"}, "Tauc gap": {"bar": "missed, with an error in a change of 23%, against a bar of 9% and 39% for predicting no change", "least_change_taken_as_resolved": "26%"}, "mean bond length": {"bar": "missed, with an error in a change of 2.7% among films, against a bar of 2% and 22% for predicting no change", "least_change_taken_as_resolved": "4%"}, "mean coordination number": {"bar": "missed, with an error in a change of 13% (15% among films), against a bar of 10% and 69% for predicting no change", "least_change_taken_as_resolved": "17%"}}}, "atoms_in_the_cell": {"B": 8, "O": 66, "Si": 25, "Zr": 2}, "density_g_per_cm3": 2.338, "youngs_modulus_gpa": 52.01, "mean_coordination": 3.8, "mean_bond_length_angstrom": 1.599, "formation_energy_ev_per_atom": -2.916, "bulk_modulus_gpa": 35.189, "shear_modulus_gpa": 20.743, "failures": [], "structure_from_the_learned_potential": {"cubic_cell_side_angstrom": 11.309, "positions_angstrom": {"B": [[2.206, 7.184, 0.058], [0.493, 2.255, 5.879], [2.031, 2.374, 4.248], [9.949, 10.808, 11.292], [3.293, 5.096, 1.028], [7.776, 0.141, 3.188], [6.818, 5.663, 9.624], [0.692, 9.921, 3.01]], "O": [[8.784, 0.804, 3.818], [6.607, 10.355, 0.177], [5.287, 8.261, 10.574], [11.112, 10.851, 3.472], [7.328, 9.073, 8.91], [4.549, 6.564, 4.319], [2.107, 1.361, 0.778], [8.07, 5.851, 1.624], [7.055, 0.781, 2.196], [11.267, 11.138, 0.148], [0.386, 6.789, 8.647], [1.19, 7.502, 0.899], [6.903, 7.784, 4.281], [5.585, 7.709, 6.6], [5.007, 3.712, 4.144], [10.485, 4.624, 10.152], [2.404, 8.293, 7.663], [4.537, 9.999, 8.274], [9.581, 9.226, 7.872], [6.647, 5.013, 10.82], [2.438, 10.08, 5.558], [5.237, 1.165, 8.335], [1.471, 3.028, 5.322], [1.845, 10.367, 2.417], [2.649, 1.183, 4.496], [9.887, 10.75, 5.818], [9.679, 7.212, 0.033], [8.234, 0.221, 8.657], [6.556, 5.457, 5.428], [0.326, 10.829, 7.878], [3.141, 6.246, 0.331], [4.322, 4.988, 6.564], [9.547, 9.954, 10.303], [6.123, 8.461, 1.861], [9.026, 0.057, 0.807], [7.49, 10.163, 3.509], [4.67, 3.663, 8.736], [2.976, 5.88, 8.585], [0.489, 2.027, 7.222], [3.347, 8.271, 2.837], [0.276, 8.779, 6.229], [8.736, 3.613, 0.506], [1.896, 6.24, 3.127], [2.35, 7.486, 5.25], [5.921, 2.99, 6.452], [2.257, 7.835, 10.173], [7.207, 1.44, 10.839], [9.507, 2.197, 9.734], [4.57, 0.161, 6.042], [4.178, 10.613, 3.582], [4.121, 9.929, 0.998], [6.545, 3.769, 1.899], [1.085, 1.354, 9.67], [4.262, 2.426, 1.96], [2.535, 3.994, 0.732], [1.908, 2.878, 3.003], [7.23, 2.76, 8.631], [8.71, 8.233, 2.337], [11.151, 2.516, 0.372], [10.618, 6.386, 2.339], [5.642, 6.023, 8.845], [10.895, 1.699, 5.017], [2.71, 0.623, 7.804], [8.018, 6.057, 9.143], [0.441, 8.58, 3.153], [4.296, 5.047, 1.958]], "Si": [[5.518, 9.197, 0.535], [1.16, 0.88, 8.147], [9.274, 6.922, 1.584], [0.738, 1.235, 11.234], [4.349, 5.154, 8.182], [3.374, 9.816, 2.414], [7.414, 0.336, 0.686], [10.691, 9.917, 6.929], [7.275, 8.649, 2.984], [3.093, 7.085, 3.887], [5.067, 3.726, 2.525], [0.733, 7.151, 2.414], [9.985, 3.266, 10.862], [3.465, 11.18, 4.913], [5.736, 2.649, 8.024], [5.454, 4.279, 5.593], [1.953, 7.162, 8.739], [7.482, 4.56, 0.861], [1.888, 8.686, 6.178], [4.235, 0.117, 7.637], [8.028, 1.625, 9.449], [5.888, 6.95, 5.213], [2.684, 2.616, 1.605], [10.17, 0.345, 4.513], [8.633, 9.982, 8.961]], "Zr": [[9.97, 6.398, 9.611], [5.573, 8.374, 8.556]]}}, "structure_relaxed_by_dft": {"cubic_cell_side_angstrom": 11.291, "positions_angstrom": {"B": [[2.214, 7.27, 0.091], [0.394, 2.251, 5.886], [1.865, 2.386, 4.173], [9.938, 10.787, 0.058], [3.3, 5.109, 0.999], [7.677, 0.137, 3.184], [6.833, 5.602, 9.613], [0.666, 9.987, 3.035]], "O": [[8.689, 0.779, 3.834], [6.557, 10.32, 0.192], [5.269, 8.202, 10.547], [11.103, 10.948, 3.506], [7.392, 8.996, 8.989], [4.597, 6.549, 4.299], [2.181, 1.346, 0.651], [8.121, 5.871, 1.557], [6.976, 0.798, 2.187], [11.246, 11.129, 0.28], [0.44, 6.78, 8.619], [1.261, 7.673, 0.972], [6.985, 7.691, 4.229], [5.691, 7.649, 6.575], [4.965, 3.685, 4.121], [10.47, 4.641, 10.141], [2.401, 8.391, 7.688], [4.662, 9.913, 8.188], [9.623, 9.141, 7.922], [6.661, 4.945, 10.803], [2.424, 10.053, 5.477], [5.187, 1.137, 8.359], [1.071, 3.092, 5.033], [1.804, 10.398, 2.387], [2.478, 1.262, 4.68], [9.69, 10.447, 5.685], [9.725, 7.25, 11.269], [8.254, 0.189, 8.639], [6.572, 5.374, 5.404], [0.201, 10.917, 7.637], [3.097, 6.279, 0.353], [4.317, 4.972, 6.543], [9.595, 9.965, 10.315], [6.095, 8.381, 1.844], [8.969, 0.01, 0.861], [7.38, 10.131, 3.469], [4.638, 3.643, 8.722], [3.04, 5.964, 8.57], [0.792, 2.137, 7.185], [3.378, 8.393, 3.009], [0.293, 8.713, 6.198], [8.756, 3.576, 0.533], [1.924, 6.319, 3.145], [2.433, 7.43, 5.345], [5.855, 2.931, 6.438], [2.245, 7.896, 10.174], [7.202, 1.413, 10.811], [9.491, 2.207, 9.71], [4.509, 0.2, 6.035], [4.097, 10.827, 3.514], [4.083, 9.863, 0.995], [6.586, 3.811, 1.949], [0.965, 1.239, 9.617], [4.323, 2.431, 1.871], [2.574, 3.991, 0.665], [1.943, 2.78, 2.887], [7.204, 2.72, 8.596], [8.708, 8.275, 2.255], [11.177, 2.514, 0.348], [10.644, 6.45, 2.304], [5.669, 5.964, 8.825], [10.658, 1.521, 5.367], [2.691, 0.4, 7.895], [8.024, 6.023, 9.134], [0.421, 8.645, 3.227], [4.302, 5.048, 1.933]], "Si": [[5.485, 9.141, 0.532], [1.16, 0.843, 8.087], [9.306, 6.962, 1.525], [0.748, 1.202, 11.203], [4.354, 5.141, 8.163], [3.343, 9.883, 2.422], [7.367, 0.321, 0.694], [10.615, 9.819, 6.842], [7.268, 8.61, 2.943], [3.135, 7.111, 3.936], [5.082, 3.73, 2.504], [0.758, 7.243, 2.451], [9.995, 3.265, 10.841], [3.389, 11.25, 4.906], [5.696, 2.61, 8.019], [5.431, 4.23, 5.572], [1.987, 7.22, 8.735], [7.516, 4.549, 0.866], [1.907, 8.682, 6.171], [4.24, 0.053, 7.637], [8.025, 1.603, 9.421], [5.956, 6.888, 5.179], [2.745, 2.591, 1.501], [10.037, 0.272, 4.564], [8.673, 9.942, 8.987]], "Zr": [[9.981, 6.414, 9.543], [5.654, 8.287, 8.544]]}}, "run_times": ["melt and quench on the learned potential PET-MAD-S 1.6 (with VASP's single points, to correct its pressure), 6 runs (98 to 101 atoms): 5,434 to 7,959 s each on 4 vCPUs (AMD EPYC).", "r²SCAN+rVV10 relaxation in VASP, 6 runs (98 to 101 atoms): 257 to 678 s each on 16 vCPUs (AMD EPYC).", "r²SCAN response to a field in VASP, 4 runs (98 to 101 atoms): 942 to 2,380 s each on 16 vCPUs (AMD EPYC, Intel Xeon).", "r²SCAN+rVV10 force constants in VASP, 4 runs (98 to 101 atoms): 467 to 914 s each on 16 vCPUs (AMD EPYC).", "r²SCAN+rVV10 elastic constants in VASP, 6 runs (98 to 101 atoms): 638 to 1,311 s each on 16 vCPUs (AMD EPYC, Intel Xeon).", "HSE06 levels in VASP, 4 runs (98 to 101 atoms): 156 to 249 s each on 16 vCPUs (AMD EPYC).", "r²SCAN optical spectrum in VASP, 4 runs (98 to 101 atoms): 355 to 847 s each on 16 vCPUs (AMD EPYC, Intel Xeon).", "r²SCAN response to a field in VASP (again, by damped steps, as the Born charges had missed their sum rule) (98 atoms): 1,078 s on 16 vCPUs (Intel Xeon)."]}